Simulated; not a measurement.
{"formula": "Na2SrPaF8", "space_group": "I-4m2", "property": "refractive index and optical absorption", "method": {"name": "r²SCAN by independent particles, moved to HSE06's gap, without excitons, local fields, phonons or spin–orbit coupling", "program": "dft", "known_error": "In our test on PbTe, whose gap spin–orbit coupling nearly closes, this method falsely made it a solar cell of 28% efficiency."}, "notes": ["Spin–orbit coupling, which is left out, splits a partly filled f shell, and may change the gap and this spectrum markedly.", "The onsets share the error of HSE06's gap. We have no test on such magnets, and in our tests on four magnetic dioxides of actinides HSE06 missed the measured gap by 0.3 eV on average.", "The remaining notes are on the crystal's structure and ground state.", "Few compounds of Pa have been made, so a missing competing phase is likelier than usual.", "A partly filled 5f shell has several states in r²SCAN, and a calculation can end in one that is up to 0.1 eV per atom above the lowest, with another gap and another ranking of the magnetic orders.", "r²SCAN puts the filled 5f levels of protactinium too high and the empty ones too low, so the real gap may be much wider than r²SCAN's, as it was by 1.5 to 2 eV in our tests of three dioxides.", "With spin–orbit coupling a gap in r²SCAN is usually too narrow, so it needn't be nearer the real one than the gap without.", "r²SCAN can choose the wrong magnetic order, or give one to a crystal that really has none."], "caution": "Some of these results are doubtful; see the notes after them.", "structure": {"cell": {"a": 5.583, "c": 11.237}, "sites": [["Na", "2a", 0, 0, 0], ["Na", "2c", 0, 0.5, 0.25], ["Sr", "2b", 0, 0, 0.5], ["Pa", "2d", 0, 0.5, 0.75], ["F", "16j", 0.2379, 0.2599, 0.8689]], "relaxed_in": "r²SCAN", "starting_structure": "a calculated one from the Alexandria database"}, "values": {"refractive_index_at_long_wavelengths": 1.46, "electronic_permittivity": 2.12, "refractive_index_at_589_nm": 1.46, "refractive_index_at_589_nm_by_polarisation": {"across c": 1.46, "along c": 1.47}, "birefringence_at_long_wavelengths": 0.013, "birefringence_at_589_nm": 0.015, "abbe_number": 90, "onset_of_direct_absorption_at_1_per_μm_eV": 5.46, "onset_above_band_gap_eV": 2.28, "onset_of_direct_absorption_at_10_per_μm_eV": 8.94, "direct_absorption_at_589_nm_per_μm": 0, "efficiency_of_an_ideal_solar_cell_0.5_μm_thick_by_direct_absorption_percent": 0.1}, "ground_state": {"method": "r²SCAN", "program": "dft", "energy_above_hull_meV_per_atom": 19, "magnetic_order": "ferromagnetic", "kind_of_order_is_decided_in_this_method": false}, "notes_on_the_results": {"notes": ["Spin–orbit coupling takes much of r²SCAN's gap, so this spectrum, which lacks it, may be far from the real one.", "Every transition is moved up by 2.35 eV, which makes the least direct gap 3.24 eV, as in HSE06. The band gap in HSE06 is 3.18 eV, and without phonons nothing is absorbed between the two.", "The transition across r²SCAN's least direct gap, at Γ, is forbidden or nearly so: its Kane energy 2|p|²/m is under 0.01 eV. No transition at that point up to 3.0 eV higher has a mean Kane energy of 1 eV.", "Direct absorption that is under 1 per μm, but can still matter in a thick piece, begins at the least direct gap of 3.24 eV.", "Some polarisation reaches 1 per μm at 5.41 eV, and each has done so by 8.44 eV. But they don't all reach it at once until 8.75 eV. By axis, it is first reached at 8.43 eV across c and 5.41 eV along c.", "Up to 10 eV, the mean ε₂, smoothed by 0.1 eV, has peaks of 0.17 at 5.6 eV and 0.94 at 9.7 eV.", "Sunlight (AM1.5G) offers 1.1 mA/cm² above the band gap of 3.18 eV, of which a film 500 nm thick on a mirror, with no reflection at its front, absorbs 0.0 by direct transitions. With only the radiative loss of a perfect absorber with that gap, a film's efficiency would be 0.1%. That is as uncertain as the absorption near the edge.", "The shift exceeds the gap that it corrects, so the strength of the absorption near the edge is uncertain. Where that absorption is strong, the index is uncertain too, even at long wavelengths. In a magnet one shift for all transitions is crude, and those within an ion's own shell, which colour many such crystals, are missing. With Pa, spin–orbit coupling could lower the edge by anything from almost nothing to about 1.2 eV, and no value from this spectrum is corrected for that. If p, d or f levels of Pa form a band edge, spin–orbit coupling mixes them, which can brighten a weak or forbidden transition, though not one that parity forbids, and can shrink the spread between polarisations. r²SCAN misplaces the f levels of Pa, so the transitions from or to them are unreliable.", "The remaining notes are on the crystal's structure and ground state.", "The ground state's moments on protactinium are the spins alone, without the orbital moments that spin–orbit coupling brings. The real moments on protactinium, and their order, may be quite different, or they may vanish.", "The magnetic order is undecided, since the lowest states are too close to rank with confidence."]}, "run_times": {"this_property": ["HSE06 single point with band energies, 2 runs (12 atoms, 75 k-points, bands at 4 k-points, spin-polarised): 94 s to 2.0 min each on 16 vCPUs (Intel Xeon).", "PBEsol+U single point, 2 runs (12 atoms, 16 k-points, spin-polarised): 7 s each on 4 vCPUs (Intel Xeon).", "PBEsol+U search for the lowest filling of the orbitals (12 atoms, 16 k-points, spin-polarised, light settings): 12 s on 4 vCPUs (Intel Xeon).", "r²SCAN single point with independent-particle optics, 2 runs (12 atoms, 256 k-points, spin-polarised): 41 s (1 k-point for the optics, 34 empty bands) and 3.9 min (55 empty bands, k·p interpolation between the k-points) on 4 vCPUs (AMD EPYC).", "Together these used 77 vCPU-minutes."]}}